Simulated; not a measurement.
{"material": "amorphous SiO₂/largely crystalline HfO₂ with an oxide layer of 75% Be and 25% Sc", "family": "dipole layers between amorphous silica and largely crystalline hafnia", "design": {"dopant": "Sc", "codopant": "Be", "share": 75}, "added_cations_1e14_per_cm2": {"Be": 5.44, "Sc": 1.81}, "method": "Learned potentials made this structure. NEP89 quenched the two films, and PET-MAD relaxed them, and then, with every mass set to 25 u, melted the middle of the stack at 5000 K, held it at 3200 K for 4.5 ps, cooled it to 1400 K in 9 ps and then to 100 K, and relaxed it. r²SCAN at 500 eV (PAW, Γ point, dipole correction) then relaxed it for up to 12 steps, towards 0.12 eV/Å. Atoms tagged 0 stayed where the potentials put them, and those tagged 2 moved as one body. The undoped stacks' and crystalline oxides' values were calculated beforehand in the DFT code, with the same PAW files. A threshold shift is the vacuum step of a blank, which is the same stack with a layer of HfO₂, less this stack's.", "check_against_measurements": "This method missed its check: for six elements, differences between mean shifts were 0.32 V off, where 0.25 was allowed and predicting no change gives 0.44. That supports a large change's direction, and not its size. The other quantities are unchecked. No measured shift was compared for Be. Measured with Sc alone, in other stacks: −0.05 V for a whole film of its oxide, with fixed charge taken out (Adachi et al., ECS Transactions 11(4), 157, 2007).", "limits": "There is no silicon channel, gate metal or fixed charge, and the layer was put at the interface by hand. The potentials have no explicit long-range electrostatics. PET-MAD's energies favour large dipoles more than r²SCAN's do, so it probably exaggerates differences between layers. The slab's free faces can set its gap. The melt's height is fixed by an assumed volume for each oxide, which the added thickness mostly repeats.", "note": "This is one small glass. Its step scatters from glass to glass by 0.6 to 1.2 V, depending on the layer, so only the mean of many is a prediction. A state's shares are as the DFT code divides it among the atoms, and another division would give other shares.", "zero_of_the_shifts": "The blank only adds HfO₂ to HfO₂, which should shift nothing, yet its vacuum step lies 0.26 ± 0.05 V from that of the stack with no layer, for an unknown cause. So the zero of these shifts is unsure by about that much, and those from the blank were mostly more negative than the measured ones.", "threshold_shift_of_all_cells_V": {"mean": 0.051, "standard_error": 0.065, "cells": 128, "mean_from_the_stack_with_no_layer": 0.316}, "r2SCAN": {"vacuum_step_hafnia_less_silica_eV": -1.437, "slab_gap_eV": 4.021, "highest_filled_state_shares": {"O": 0.96, "Si": 0.0, "Hf": 0.04, "Be": 0.0, "Sc": 0.0}, "lowest_empty_state_shares": {"O": 0.45, "Si": 0.0, "Hf": 0.34, "Be": 0.02, "Sc": 0.18}, "threshold_shift_V": -0.223, "largest_force_left_eV_per_angstrom": 0.116, "dopants": {"Be": {"effective_coordination_number": 3.58, "oxygen_bond_angstrom": 1.63, "share_of_its_oxygens_on_Si": 0.33, "share_of_its_oxygens_on_Hf": 0.86}, "Sc": {"effective_coordination_number": 4.41, "oxygen_bond_angstrom": 2.055, "share_of_its_oxygens_on_Si": 0.22, "share_of_its_oxygens_on_Hf": 0.78}}, "Si_O_Si_bridges": 40, "oxygens_on_one_Si": 16, "O_O_bonds": 0}, "structure_from_the_learned_potentials": {"cell_angstrom": [10.5, 10.5, 28.0], "elements": "O O O O O O Si O O O O Si O Si O O O O O O Si Si O O O Si O O Si Si O O Si O O O Si Si O O O Si O Si O Si O O O O O Si Si Si O O Si Si O Si O Si O Si O O O Si O O O Si O Hf Hf O O Hf O Hf Hf O O Hf O O Hf O O O O O Hf Hf Hf O O O O O O Hf O Hf O O O Hf O Hf O Hf Hf Hf O O Hf O O O O O O Hf O O O O O O O O Hf O O O Hf Hf O O Hf Hf O O Be O O Be O Sc Be O O Sc O Be Be O O O Be", "tags": "01110010100100101010101110010100001011001011010001100111001001001101110112221122112222222111111122212222122211122111112121111222112112212122211111111111111111111", "positions_angstrom": [[5.513, 0.102, 5.663], [9.352, 0.604, 9.711], [8.998, 4.658, 11.63], [6.092, 7.225, 10.684], [1.048, 9.253, 6.427], [4.401, 6.578, 8.551], [4.367, 3.452, 9.791], [0.268, 1.223, 5.622], [7.69, 1.697, 11.698], [9.171, 1.807, 7.608], [7.974, 6.078, 5.494], [6.075, 1.223, 11.34], [6.774, 4.021, 6.472], [9.333, 6.546, 8.236], [5.467, 1.349, 15.718], [2.059, 8.61, 8.74], [0.531, 9.387, 13.158], [5.366, 3.629, 8.554], [9.335, 6.582, 9.824], [2.837, 3.448, 9.114], [5.066, 7.739, 9.515], [8.251, 4.642, 6.272], [4.424, 4.604, 10.937], [7.812, 7.261, 12.855], [3.386, 5.183, 13.268], [6.03, 10.327, 8.677], [4.247, 4.987, 6.509], [6.406, 0.106, 10.21], [10.263, 1.562, 8.761], [2.394, 8.727, 10.326], [8.074, 7.434, 7.681], [4.642, 2.486, 6.255], [9.298, 1.867, 5.988], [9.106, 3.44, 5.55], [10.293, 1.051, 12.01], [2.879, 0.58, 6.162], [8.916, 0.601, 11.242], [4.443, 8.545, 14.324], [4.71, 0.629, 8.136], [7.489, 8.835, 5.567], [5.379, 0.657, 12.674], [4.408, 0.924, 6.546], [1.861, 7.63, 11.362], [2.654, 4.725, 14.633], [7.22, 0.104, 7.624], [4.694, 4.59, 12.541], [5.75, 8.758, 8.44], [9.016, 5.047, 7.662], [2.831, 7.26, 6.606], [1.862, 3.138, 11.706], [1.852, 10.165, 10.921], [1.318, 0.357, 6.542], [1.547, 7.996, 7.333], [1.558, 3.597, 10.211], [5.895, 5.657, 12.799], [0.955, 5.12, 10.285], [7.268, 7.373, 6.248], [4.265, 6.544, 6.929], [8.526, 9.661, 11.792], [5.257, 3.793, 6.941], [1.049, 0.831, 8.079], [6.258, 7.164, 12.303], [5.643, 7.14, 6.287], [7.098, 10.354, 6.012], [5.019, 2.195, 10.609], [4.008, 8.642, 10.349], [0.276, 7.023, 7.616], [1.143, 0.156, 12.29], [5.007, 3.181, 13.254], [0.286, 2.819, 9.572], [8.124, 0.929, 5.35], [10.085, 5.67, 10.918], [9.6, 1.079, 16.604], [0.408, 1.901, 22.219], [0.409, 7.156, 22.218], [5.661, 3.054, 22.641], [2.168, 1.053, 13.184], [1.351, 7.432, 13.28], [9.162, 8.305, 22.642], [9.159, 9.74, 21.114], [4.188, 1.462, 14.012], [2.072, 8.436, 16.327], [2.153, 8.303, 22.644], [7.408, 7.157, 22.222], [7.408, 0.651, 20.633], [3.908, 0.651, 20.631], [2.158, 4.49, 21.121], [5.659, 8.305, 22.65], [9.159, 5.863, 22.591], [8.922, 5.124, 14.109], [8.354, 5.354, 16.572], [0.725, 2.303, 18.315], [10.076, 5.845, 15.655], [0.385, 0.422, 18.186], [8.916, 8.894, 13.563], [0.383, 6.388, 17.548], [7.412, 3.378, 20.826], [3.908, 5.902, 20.636], [0.412, 5.894, 20.638], [7.04, 1.35, 17.849], [0.41, 3.368, 20.828], [3.908, 7.153, 22.222], [5.656, 0.613, 22.588], [2.157, 9.738, 21.112], [2.495, 3.065, 14.534], [0.408, 8.618, 20.819], [2.161, 5.861, 22.592], [5.66, 4.494, 21.116], [10.214, 6.615, 12.25], [4.992, 1.12, 17.654], [9.041, 4.528, 19.011], [5.658, 9.742, 21.118], [9.162, 4.492, 21.12], [7.349, 5.466, 18.344], [3.862, 6.935, 18.056], [1.692, 0.541, 16.541], [4.126, 4.641, 17.793], [5.699, 4.632, 19.09], [2.156, 3.05, 22.649], [1.652, 9.43, 18.868], [3.909, 3.376, 20.832], [8.008, 10.188, 14.695], [2.308, 4.732, 18.901], [5.203, 8.255, 17.539], [1.28, 5.613, 14.438], [9.157, 0.611, 22.586], [3.909, 8.625, 20.833], [0.408, 0.644, 20.634], [3.917, 2.681, 17.756], [3.325, 5.072, 16.028], [7.407, 5.904, 20.638], [5.315, 8.062, 15.624], [7.726, 1.244, 15.898], [9.159, 3.053, 22.646], [5.657, 5.863, 22.59], [6.139, 9.739, 18.902], [7.409, 1.907, 22.215], [0.448, 4.298, 18.378], [7.408, 8.625, 20.831], [2.157, 0.608, 22.584], [3.907, 1.903, 22.217], [1.915, 7.616, 17.988], [7.041, 7.487, 18.24], [8.79, 9.86, 18.94], [2.74, 9.865, 16.207], [10.078, 7.628, 14.682], [3.147, 7.704, 13.945], [8.835, 5.966, 12.828], [3.794, 10.015, 14.727], [8.869, 3.339, 13.251], [7.501, 8.733, 19.093], [7.738, 3.028, 15.065], [4.028, 9.908, 17.341], [0.738, 2.194, 15.777], [6.065, 4.727, 16.748], [1.527, 2.613, 13.132], [7.494, 0.407, 19.034], [0.069, 2.675, 13.921], [0.358, 4.052, 16.403], [5.472, 8.361, 13.063], [7.293, 4.407, 15.849]]}, "structure_after_r2SCAN": {"cell_angstrom": [10.5, 10.5, 28.0], "elements": "O O O O O O Si O O O O Si O Si O O O O O O Si Si O O O Si O O Si Si O O Si O O O Si Si O O O Si O Si O Si O O O O O Si Si Si O O Si Si O Si O Si O Si O O O Si O O O Si O Hf Hf O O Hf O Hf Hf O O Hf O O Hf O O O O O Hf Hf Hf O O O O O O Hf O Hf O O O Hf O Hf O Hf Hf Hf O O Hf O O O O O O Hf O O O O O O O O Hf O O O Hf Hf O O Hf Hf O O Be O O Be O Sc Be O O Sc O Be Be O O O Be", "tags": "01110010100100101010101110010100001011001011010001100111001001001101110112221122112222222111111122212222122211122111112121111222112112212122211111111111111111111", "positions_angstrom": [[5.513, 0.102, 5.663], [9.357, 0.592, 9.698], [9.031, 4.654, 11.574], [6.118, 7.197, 10.637], [1.048, 9.253, 6.427], [4.401, 6.578, 8.551], [4.365, 3.442, 9.781], [0.268, 1.223, 5.622], [7.696, 1.698, 11.674], [9.171, 1.807, 7.608], [7.974, 6.078, 5.494], [6.077, 1.224, 11.323], [6.774, 4.021, 6.472], [9.333, 6.546, 8.236], [5.5, 1.312, 15.658], [2.059, 8.61, 8.74], [0.536, 9.381, 13.132], [5.366, 3.629, 8.554], [9.351, 6.606, 9.821], [2.837, 3.448, 9.114], [5.071, 7.736, 9.506], [8.251, 4.642, 6.272], [4.459, 4.595, 10.914], [7.85, 7.23, 12.788], [3.411, 5.161, 13.22], [6.03, 10.327, 8.677], [4.247, 4.987, 6.509], [6.42, 0.105, 10.202], [10.263, 1.562, 8.761], [2.404, 8.727, 10.317], [8.074, 7.434, 7.681], [4.642, 2.486, 6.255], [9.298, 1.867, 5.988], [9.106, 3.44, 5.55], [10.289, 1.047, 11.986], [2.879, 0.58, 6.162], [8.912, 0.59, 11.223], [4.49, 8.538, 14.231], [4.71, 0.629, 8.136], [7.489, 8.835, 5.567], [5.394, 0.65, 12.655], [4.408, 0.924, 6.546], [1.864, 7.633, 11.348], [2.672, 4.712, 14.575], [7.22, 0.104, 7.624], [4.731, 4.582, 12.513], [5.75, 8.758, 8.44], [9.016, 5.047, 7.662], [2.831, 7.26, 6.606], [1.878, 3.144, 11.682], [1.86, 10.166, 10.902], [1.318, 0.357, 6.542], [1.547, 7.996, 7.333], [1.56, 3.599, 10.193], [5.916, 5.662, 12.775], [0.979, 5.128, 10.245], [7.268, 7.373, 6.248], [4.265, 6.544, 6.929], [8.532, 9.653, 11.778], [5.257, 3.793, 6.941], [1.049, 0.831, 8.079], [6.296, 7.151, 12.251], [5.643, 7.14, 6.287], [7.098, 10.354, 6.012], [4.996, 2.172, 10.595], [4.02, 8.638, 10.348], [0.276, 7.023, 7.616], [1.14, 0.15, 12.265], [5.06, 3.175, 13.221], [0.277, 2.822, 9.574], [8.124, 0.929, 5.35], [10.117, 5.679, 10.888], [9.626, 1.059, 16.528], [0.45, 1.841, 22.102], [0.45, 7.096, 22.101], [5.703, 2.994, 22.524], [2.161, 1.049, 13.154], [1.377, 7.437, 13.267], [9.204, 8.246, 22.525], [9.201, 9.681, 20.997], [4.211, 1.466, 13.983], [2.089, 8.392, 16.196], [2.195, 8.244, 22.527], [7.45, 7.097, 22.106], [7.45, 0.592, 20.516], [3.949, 0.592, 20.514], [2.2, 4.43, 21.004], [5.701, 8.245, 22.533], [9.201, 5.803, 22.474], [8.931, 5.1, 14.042], [8.371, 5.319, 16.475], [0.79, 2.261, 18.186], [10.098, 5.812, 15.586], [0.427, 0.382, 18.073], [8.928, 8.861, 13.532], [0.416, 6.349, 17.458], [7.454, 3.318, 20.709], [3.95, 5.843, 20.519], [0.453, 5.834, 20.521], [7.076, 1.309, 17.776], [0.452, 3.309, 20.712], [3.95, 7.094, 22.105], [5.697, 0.554, 22.471], [2.199, 9.679, 20.996], [2.534, 3.052, 14.488], [0.45, 8.558, 20.702], [2.203, 5.801, 22.475], [5.702, 4.434, 21.0], [10.248, 6.597, 12.236], [5.025, 1.075, 17.595], [9.069, 4.464, 18.9], [5.7, 9.682, 21.002], [9.204, 4.432, 21.003], [7.382, 5.418, 18.239], [3.907, 6.916, 17.954], [1.724, 0.482, 16.439], [4.163, 4.602, 17.713], [5.749, 4.554, 18.98], [2.198, 2.991, 22.532], [1.695, 9.375, 18.749], [3.951, 3.317, 20.715], [8.023, 10.147, 14.668], [2.344, 4.684, 18.802], [5.25, 8.22, 17.436], [1.3, 5.591, 14.373], [9.199, 0.551, 22.469], [3.951, 8.565, 20.716], [0.45, 0.585, 20.518], [3.95, 2.637, 17.646], [3.322, 5.071, 15.975], [7.449, 5.844, 20.521], [5.36, 8.044, 15.526], [7.747, 1.229, 15.832], [9.201, 2.993, 22.529], [5.698, 5.803, 22.474], [6.178, 9.689, 18.802], [7.451, 1.848, 22.098], [0.484, 4.26, 18.284], [7.449, 8.566, 20.715], [2.199, 0.549, 22.468], [3.949, 1.844, 22.1], [1.959, 7.573, 17.858], [7.076, 7.436, 18.135], [8.808, 9.792, 18.823], [2.778, 9.823, 16.105], [10.092, 7.615, 14.657], [3.213, 7.673, 13.846], [8.861, 5.945, 12.775], [3.819, 9.994, 14.638], [8.907, 3.324, 13.186], [7.538, 8.679, 18.982], [7.77, 3.0, 14.988], [4.063, 9.866, 17.242], [0.773, 2.159, 15.713], [6.078, 4.698, 16.631], [1.552, 2.605, 13.098], [7.53, 0.342, 18.928], [0.104, 2.68, 13.876], [0.364, 4.016, 16.321], [5.537, 8.381, 12.982], [7.312, 4.378, 15.75]]}, "run_times": ["melt and quench of 2 cells with the learned potential PET-MAD, 64 runs (161 atoms): 1,920 to 4,810 s each on 4 vCPUs (AMD EPYC, Intel Xeon).", "r²SCAN relaxation, 128 runs (161 atoms): 111 to 1,269 s each on 16 vCPUs (AMD EPYC, Intel Xeon).", "HSE06 single point, 4 runs (161 atoms): 605 to 812 s each on 16 vCPUs (AMD EPYC, Intel Xeon)."]}